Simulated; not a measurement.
{"series": "Responses to fields and strains: ZrO2 with 2n Sc on cation sites and n anion vacancies, in a cell of 32 formula units, as a (111) film at 0% strain", "what_changes": "the number n", "about": "These values are gathered from the members' own records, and the series may have further members that aren't given here. A pair of members is compared in the methods that have both. The methods disagree on it if two put it in opposite orders, each by more than any stated margin, and it's otherwise too close to tell if one is within that margin. Signs are counted likewise. A percentage is null where the mean size is within the margin. Agreement between methods doesn't show that they're right.", "quantities": [{"quantity": "the polar phase's static permittivity normal to the film", "methods_and_checks": ["DFT, for one domain at 0 K, from structures that the learned potential PET-MAD proposed. Each functional has its own relaxations. Against measurements, the static permittivity of stress-free cells in r²SCAN+rVV10 had errors of −31 to +145% (8 values) in HfO2 and its alloys and −11 to +27% (6 values) in ZrO2 and its alloys."], "members": [{"member": "n = 0 (Zr32O64)", "r²SCAN+rVV10": 25.1, "r²SCAN": 25.9, "PBEsol": 26.4, "LDA": 24.6}, {"member": "n = 1 (Zr30Sc2O63)", "r²SCAN+rVV10": 24.5, "r²SCAN": 25.2, "PBEsol": 25.8, "LDA": 24.3}, {"member": "n = 2 (Zr28Sc4O62)", "note": "In r²SCAN+rVV10, r²SCAN and LDA the polar cell lies 25 to 37% of the way from the pure phase to the tetragonal phase, so its piezoelectric constants can be far from an undistorted one's.", "r²SCAN+rVV10": 30.9, "r²SCAN": 29.2, "PBEsol": 31.8, "LDA": 34.9}], "agreement": {"margin": 0.3, "all methods": {"on_each_member's_sign": {"agree": 3, "disagree": 0}, "on_each_pair's_order": {"agree": 2, "disagree": 0, "too_close_to_tell": 1}}, "r²SCAN against r²SCAN+rVV10": {"on_each_member's_sign": {"agree": 3, "disagree": 0}, "on_each_pair's_order": {"agree": 3, "disagree": 0}, "mean_difference": -0.0667, "mean_absolute_difference_as_percent_of_the_mean_size": 4.0, "mean_absolute_difference_in_changes_between_members_as_percent_of_their_mean_size": 39.1}, "PBEsol against r²SCAN+rVV10": {"on_each_member's_sign": {"agree": 3, "disagree": 0}, "on_each_pair's_order": {"agree": 3, "disagree": 0}, "mean_difference": 1.17, "mean_absolute_difference_as_percent_of_the_mean_size": 4.3, "mean_absolute_difference_in_changes_between_members_as_percent_of_their_mean_size": 6.2}, "LDA against r²SCAN+rVV10": {"on_each_member's_sign": {"agree": 3, "disagree": 0}, "on_each_pair's_order": {"agree": 2, "disagree": 0, "too_close_to_tell": 1}, "mean_difference": 1.1, "mean_absolute_difference_as_percent_of_the_mean_size": 5.8, "mean_absolute_difference_in_changes_between_members_as_percent_of_their_mean_size": 70.3}}}, {"quantity": "the polar phase's e33, in C/m²", "methods_and_checks": ["DFT, for one domain at 0 K, from structures that the learned potential PET-MAD proposed. Each functional has its own relaxations. Signs are for an axis along the polarisation, as counted from the fluorite structure. This quantity wasn't checked against measurements in HfO2 or ZrO2."], "members": [{"member": "n = 0 (Zr32O64)", "r²SCAN+rVV10": -1.67, "r²SCAN": -1.49, "PBEsol": -1.57, "LDA": -1.78}, {"member": "n = 1 (Zr30Sc2O63)", "r²SCAN+rVV10": -1.35, "r²SCAN": -1.18, "PBEsol": -1.28, "LDA": -1.49}, {"member": "n = 2 (Zr28Sc4O62)", "note": "In r²SCAN+rVV10, r²SCAN and LDA the polar cell lies 25 to 37% of the way from the pure phase to the tetragonal phase, so its piezoelectric constants can be far from an undistorted one's.", "r²SCAN": -0.38, "PBEsol": -0.24, "LDA": 0.48}]}, {"quantity": "the polar phase's d33 with its plane clamped, in pm/V", "methods_and_checks": ["DFT, for one domain at 0 K, from structures that the learned potential PET-MAD proposed. Each functional has its own relaxations. Signs are for an axis along the polarisation, as counted from the fluorite structure. This quantity wasn't checked against measurements in HfO2 or ZrO2."], "members": [{"member": "n = 0 (Zr32O64)", "r²SCAN+rVV10": -2.36, "r²SCAN": -2.54, "PBEsol": -2.19, "LDA": -1.89}, {"member": "n = 1 (Zr30Sc2O63)", "r²SCAN+rVV10": -1.5, "r²SCAN": -1.57, "PBEsol": -1.35, "LDA": -1.08}, {"member": "n = 2 (Zr28Sc4O62)", "note": "In r²SCAN+rVV10, r²SCAN and LDA the polar cell lies 25 to 37% of the way from the pure phase to the tetragonal phase, so its piezoelectric constants can be far from an undistorted one's.", "r²SCAN": 0.95, "PBEsol": 1.86, "LDA": 5.03}]}, {"quantity": "the tetragonal phase's static permittivity normal to the film, with its fourfold axis at about 55° to the film's normal", "methods_and_checks": ["DFT, for one domain at 0 K, from structures that the learned potential PET-MAD proposed. Each functional has its own relaxations. Against measurements, the static permittivity of stress-free cells in r²SCAN+rVV10 had errors of −31 to +145% (8 values) in HfO2 and its alloys and −11 to +27% (6 values) in ZrO2 and its alloys."], "members": [{"member": "n = 0 (Zr32O64)", "r²SCAN+rVV10": 50.9, "r²SCAN": 59.2, "PBEsol": 53.3, "LDA": 40.9}, {"member": "n = 1 (Zr30Sc2O63)", "r²SCAN+rVV10": 43.6, "r²SCAN": 49.4, "PBEsol": 46.0, "LDA": 37.1}, {"member": "n = 2 (Zr28Sc4O62)", "r²SCAN+rVV10": 37.6, "r²SCAN": 40.3, "PBEsol": 39.2, "LDA": 33.9}], "agreement": {"margin": 0.4, "all methods": {"on_each_member's_sign": {"agree": 3, "disagree": 0}, "on_each_pair's_order": {"agree": 3, "disagree": 0}}, "r²SCAN against r²SCAN+rVV10": {"on_each_member's_sign": {"agree": 3, "disagree": 0}, "on_each_pair's_order": {"agree": 3, "disagree": 0}, "mean_difference": 5.6, "mean_absolute_difference_as_percent_of_the_mean_size": 12.7, "mean_absolute_difference_in_changes_between_members_as_percent_of_their_mean_size": 42.1}, "PBEsol against r²SCAN+rVV10": {"on_each_member's_sign": {"agree": 3, "disagree": 0}, "on_each_pair's_order": {"agree": 3, "disagree": 0}, "mean_difference": 2.13, "mean_absolute_difference_as_percent_of_the_mean_size": 4.8, "mean_absolute_difference_in_changes_between_members_as_percent_of_their_mean_size": 6.0}, "LDA against r²SCAN+rVV10": {"on_each_member's_sign": {"agree": 3, "disagree": 0}, "on_each_pair's_order": {"agree": 3, "disagree": 0}, "mean_difference": -6.73, "mean_absolute_difference_as_percent_of_the_mean_size": 15.3, "mean_absolute_difference_in_changes_between_members_as_percent_of_their_mean_size": 47.4}}}, {"quantity": "the monoclinic phase's static permittivity normal to the film, with its long axis (when stress-free) at about 55° to the film's normal, its twofold axis at about 55° to the film's normal and the normal within its acute angle", "methods_and_checks": ["DFT, for one domain at 0 K, from structures that the learned potential PET-MAD proposed. Each functional has its own relaxations. Against measurements, the static permittivity of stress-free cells in r²SCAN+rVV10 had errors of −31 to +145% (8 values) in HfO2 and its alloys and −11 to +27% (6 values) in ZrO2 and its alloys."], "members": [{"member": "n = 0 (Zr32O64)", "note": "In every method the monoclinic cell lies 32 to 38% of the way from the pure phase to the tetragonal phase, so its permittivity can be far from an undistorted one's.", "r²SCAN+rVV10": 22.9, "r²SCAN": 22.9, "PBEsol": 23.2, "LDA": 22.7}, {"member": "n = 1 (Zr30Sc2O63)", "note": "In every method the monoclinic cell lies 36 to 43% of the way from the pure phase to the tetragonal phase, so its permittivity can be far from an undistorted one's.", "r²SCAN+rVV10": 24.3, "r²SCAN": 23.1, "PBEsol": 23.6}], "agreement": {"margin": 0.2, "all methods": {"on_each_member's_sign": {"agree": 2, "disagree": 0}, "on_each_pair's_order": {"agree": 0, "disagree": 0, "too_close_to_tell": 1}}, "r²SCAN against r²SCAN+rVV10": {"on_each_member's_sign": {"agree": 2, "disagree": 0}, "on_each_pair's_order": {"agree": 0, "disagree": 0, "too_close_to_tell": 1}, "mean_difference": -0.6, "mean_absolute_difference_as_percent_of_the_mean_size": 2.5, "mean_absolute_difference_in_changes_between_members_as_percent_of_their_mean_size": 85.7}, "PBEsol against r²SCAN+rVV10": {"on_each_member's_sign": {"agree": 2, "disagree": 0}, "on_each_pair's_order": {"agree": 1, "disagree": 0}, "mean_difference": -0.2, "mean_absolute_difference_as_percent_of_the_mean_size": 2.1, "mean_absolute_difference_in_changes_between_members_as_percent_of_their_mean_size": 71.4}}}]}